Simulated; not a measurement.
{"formula": "MnRh2O4", "space_group": "Fd-3m", "property": "magnetic ground state among collinear orders", "method": {"name": "r²SCAN+U (U = 1.7 eV on Mn)", "program": "dft", "known_error": "On oxides and halides with a U in our tests, it told rightly whether a magnet has a net moment or is an antiferromagnet in 158 of 184, missed measured ordered moments by 0.3 μB on average, and gave an order to 10 of 11 that really have none."}, "notes": ["The moments are spins alone, and a site's is that within a sphere whose radius is about 0.4 of its atom's shortest bond.", "In our tests on oxides, the gap in r²SCAN with a U missed measured ones by 0.5 eV on average, and was about as often too wide as too narrow."], "caution": "Some of these results are doubtful; see the notes after them.", "values": {"magnetic_order": "antiferromagnetic", "kind_of_order_is_decided_in_this_method": true, "net_moment_μB_per_formula_unit": 0.0, "site_moments_μB": {"Mn": [4.04, -4.04]}, "list_of_orders": [{"order": "the ground state's order (spins opposed in all of the Mn–Mn pairs at 3.74 Å)", "energy_meV_per_magnetic_atom": -10.1}, {"order": "spins opposed in 3/4 of the Mn–Mn pairs at 3.74 Å", "energy_meV_per_magnetic_atom": -4.8}, {"order": "spins opposed in half of the Mn–Mn pairs at 3.74 Å", "energy_meV_per_magnetic_atom": -4.6}, {"order": "spins opposed in 1/4 of the Mn–Mn pairs at 3.74 Å", "energy_meV_per_magnetic_atom": -2.2}, {"order": "parallel spins", "energy_meV_per_magnetic_atom": 0}]}, "structure": {"origin_choice": 2, "cell": {"a": 8.634}, "sites": [["Mn", "8a", 0.125, 0.125, 0.125], ["Rh", "16d", 0.5, 0.5, 0.5], ["O", "32e", 0.2627, 0.2627, 0.2627]], "relaxed_in": "r²SCAN+U (U = 1.7 eV on Mn)", "starting_structure": "a calculated one from the Materials Project"}, "ground_state": {"method": "r²SCAN+U", "program": "dft", "energy_above_hull_meV_per_atom": 0}, "notes_on_the_results": {"notes": ["By their coarse meshes of k-points, the list's energies can be several meV off.", "Spins are opposed in all of the Mn–Mn pairs at 3.74 Å. The spins form alternating (100) layers, 2.2 Å apart.", "This is the lowest state found from five collinear starts. The list's distances and energies, per Mn, are from rougher runs with fewer k-points, on the structure relaxed from parallel spins. With the full k-points, and relaxed only where that promised a gain, this state lies 10.2 meV per Mn below parallel spins. Relaxing this order promised next to no gain, so its structure is the one to which the parallel start relaxed."]}}